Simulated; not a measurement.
{"formula": "La6Zn2C", "space_group": "P2_1/c", "property": "Bader charges", "method": {"name": "r²SCAN, with Bader's analysis of the density", "program": "our DFT code", "known_error": "In our tests on over 100 crystals, our DFT code's and VASP's mean charges of an element differed by 0.01 e in the median, and by about 0.3 e at most, in perchlorates, where our DFT code's match a calculation with all the electrons."}, "notes": ["Sites are numbered by element in the order of the structure's list, and are given only where an element's atoms differ by 0.05 e or more.", "A Bader charge is not an oxidation state: in a salt it's usually smaller, and in an alloy it also counts how the atoms share the space.", "Our own script averages the atoms' charges, and gives any maximum of the density on a bond between two like atoms of a non-metal or metalloid to those atoms.", "Electrons between the atoms, as in an electride, count as an atom's unless the density has a maximum there."], "caution": "The crystal's structure or ground state is in some doubt; see the notes after the results.", "structure": {"cell": {"a": 6.932, "b": 7.429, "c": 12.608, "beta": 123.69}, "sites": [["La", "4e", 0.1457, 0.2074, 0.4549], ["La", "4e", 0.2492, 0.6922, 0.4495], ["La", "4e", 0.3472, 0.0191, 0.2375], ["Zn", "4e", 0.201, 0.0735, 0.7477], ["C", "2a", 0, 0, 0]], "relaxed_in": "r²SCAN", "starting_structure": "a calculated one from the Alexandria database"}, "values": {"mean_charges_e": {"La": 0.93, "Zn": -1.7, "C": -1.98}, "charges_of_unlike_sites_e": {"La1": 0.9, "La2": 0.93, "La3": 0.97}, "mean_basin_volumes_Å3": {"La": 30.1, "Zn": 34.8, "C": 17.3}, "electrons_outside_the_atoms_per_formula_unit": 0.22}, "ground_state": {"method": "r²SCAN", "program": "our DFT code", "energy_above_hull_meV_per_atom": 32, "magnetic_order": "ferromagnetic", "kind_of_order_is_decided_in_this_method": false}, "notes_on_the_results": {"notes": ["The density has maxima away from the nuclei, whose 0.22 electrons per formula unit belong to no atom.", "The remaining notes are on the crystal's structure and ground state.", "DFT often gives a metal weak moments that the real one lacks, so this one's may not be real."]}, "run_times": {"this_property": ["Our DFT code, r²SCAN single point with Bader charges (18 atoms, 168 k-points, spin-polarised): 3.0 min on 16 vCPUs (AMD EPYC)."]}}